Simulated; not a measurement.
{"fragment": "PF3", "formula": "PF3", "covered_by": "P*, 16 in the cell, or 10.2 a nm²", "face": "IrSi(011)", "about": "Part of a network of reactions for the thermal atomic layer deposition of IrSi on itself. The slab was cut from the crystal at rev-vdW-DF2's lattice (a = 5.556, b = 3.295, c = 6.265 Å), and is 7.4 Å thick, with its lowest 50% of atoms held and Si outermost. In rev-vdW-DF2 it had the lowest surface energy, by only 1 to 3%, of 38 endings of 9 low-index faces that aren't polar, each in its smallest cell, at chemical potentials midway between those of the film's equilibria with its two neighbouring solids. In rev-vdW-DF2's tests of this slab with Cl, CO and an adatom, a finer k-mesh than the energies' moved an energy of adsorption by up to 0.03 eV (1.6%), and more held layers by 0.07 eV (4.1%), where the percentages are of those energies' mean size.", "method": "Plane-wave PAW DFT in our DFT code. rev-vdW-DF2 made the structures and vibrations, from starts that learned potentials proposed, and r²SCAN+rVV10, optB88-vdW and RPBE are single points on those structures. optB88-vdW is close kin to rev-vdW-DF2, so their agreement shows little. RPBE has no dispersion, so it binds large fragments too weakly, to the slab and to each other. A star marks what is adsorbed. Energies are electronic, with no zero-point energy unless they say so. PET-MAD ran with D3 dispersion. The slab is Ir48Si48, with its lowest 48 atoms held, in a cell of 1.57 nm² by 25 Å, with a dipole correction. Its k-mesh is 2×2 shifted for structures and 2×2 shifted for energies, which are extrapolated from a Gaussian smearing of 0.2 eV. Each energy had a search for lower electronic states. rev-vdW-DF2's also tested for a magnet, and the other methods have spin only where it found one. In a bond or a structure the slab's atoms are marked (s) and the layer's (l), and z is from the slab's highest atom under the layer alone. Atoms count as bonded within 1.22 times the sum of their covalent radii plus 0.1 Å, and hollows of different stacking aren't told apart. Wavenumbers are with the slab held still, so by the reduced mass the stretch of a bond to one of its atoms is too low, by up to about half where that atom is much the lighter. The layer is held still too, so the stretch of a heavy atom's bond to one of its light atoms can be several times too low. The layer serves as the surface. Its atoms stay near their places in the lowest arrangement found in which all touch the slab, and none of the slab's moves by over about 1.8 Å. Each energy is taken against that layer alone. Whatever the equation names is added to the whole layer. Whether such a layer would form, or last at a process's temperature, isn't tested here.", "the_layer_alone_in_rev-vdW-DF2": {"copies_by_their_bonds": {"P to 2 Ir": 8, "P to 1 Si": 8}, "contacts_of_bonding_length_between_copies": {"P–P": 16}}, "known_errors": ["Against 9 binding energies of H, O and small molecules on Ru, Rh and Ir, derived from measurements, the mean absolute error was 0.33 eV (29% of the mean size) in rev-vdW-DF2, 0.49 (43%) in r²SCAN+rVV10, 0.33 (29%) in optB88-vdW and 0.29 (25%) in RPBE. In rev-vdW-DF2, all of them were too strong. RPBE's error is mostly that of NH₃ and two alkanes, which it binds too weakly or not at all. In rev-vdW-DF2, 7 differences between them of over 0.2 eV (0.61 on average) were 25% off, and 100% had the right sign. So rev-vdW-DF2 missed our pass mark (0.2 eV and 25%, with differences under 50% off and 85% right in sign). Trends between faces are barely tested. No measured case had a halogen, a precursor or a large ligand, or was on Mo or a compound.", "That check is of clean faces. Among spectators only two values were checked, water's binding among O on Ru and CO's barrier to burning among O on Rh (with 0.44 of a layer, against the measured 0.5), and the mean absolute error was 0.18 eV (20% of the mean size) in rev-vdW-DF2, 0.33 (37%) in r²SCAN+rVV10, 0.18 (21%) in optB88-vdW and 0.27 (30%) in RPBE. These are too few for a pass.", "A lower arrangement may exist. A fragment that is no step's reactant has seldom had such a start.", "Of 161 random states and tops on covered faces, a search twice as long from another seed found one lower by over 0.1 eV for 29 (18%), by 1.12 eV at most, and only a higher one for 25. It found one for 1 of the 2 that had none.", "In 14 random cases with no spin in the narrower cells, VASP's r²SCAN+rVV10 gave the saddles' heights over their two ends within 0.008 eV of this program's on average (1.0% of their mean size), and 0.04 eV at worst."], "search": "The learned potential PET-MAD relaxed 112 starts, and then 64 changes to the lowest. Another learned potential relaxed the lowest again, with more starts. DFT relaxed 4 of the proposed structures.", "reaction": "PF3(g) → PF3*", "its_energy_eV": {"covered": {"rev-vdW-DF2": -0.52, "r²SCAN+rVV10": -0.8, "optB88-vdW": -0.58, "RPBE": 0.36, "range": "1.16 eV, 205% of their mean size (0.28 eV without RPBE)", "signs": "differ, but only by RPBE's"}, "clean": {"rev-vdW-DF2": -1.3, "r²SCAN+rVV10": -1.69, "optB88-vdW": -1.26, "RPBE": -0.71}}, "rise_from_the_clean_face_eV": {"rev-vdW-DF2": 0.78, "r²SCAN+rVV10": 0.89, "optB88-vdW": 0.69, "RPBE": 1.07, "range": "0.38 eV, 44% of their mean size (0.20 eV without RPBE)", "signs": "agree"}, "in_rev-vdW-DF2": {"bonded": "P to 1 P and 1 Si", "bonded_on_the_clean_face": "P to 1 Ir", "bonds_to_the_slab_Å": {"P2–P(l)": [2.37], "P2–Si(s)": [2.4]}, "own_bonds_Å": {"F1–P2": 1.6, "P2–F3": 1.61, "P2–F4": 1.65}, "bader_charge_e": -0.44, "bader_charges_e": {"F1": -0.79, "P2": 1.95, "F3": -0.79, "F4": -0.81}, "work_function_eV": {"the_layer_alone": 4.91, "with_it": 5.08}, "wavenumbers_cm-1": "54 90 121 134 179 223 348 420 486 617 732 797", "structure_Å": "F1 0.00 0.00 3.35; P2 0.65 1.18 2.48; F3 1.44 2.25 3.38; F4 -0.72 2.06 2.74; Si(s) 0.43 1.35 0.10; P(l) 2.65 -0.09 2.41"}, "doubts": ["Some of these results are doubtful; see the notes after them."], "notes_on_the_results": {"doubts": ["PF3* moves an atom of the slab or the layer by 1.3 Å, so it doesn't simply lie on the face as that was cut."]}, "run_times": ["a search for a fragment's layers with the learned potential PET-MAD (124 atoms): 3,946 s on 16 vCPUs (AMD EPYC).", "anneals by molecular dynamics, and relaxations with a learned potential, and not DFT (112 atoms): 99 s on one shared H100.", "relaxations with a learned potential, and not DFT, 2 runs (112 to 116 atoms): 1 to 18 s each on one shared H100.", "rev-vdW-DF2 relaxation of a slab in our DFT code, 9 runs (112 to 116 atoms): 101 to 356 s each on 16 vCPUs (AMD EPYC).", "rev-vdW-DF2 single point on a slab in our DFT code, with a search for lower electronic states, 4 runs (112 to 116 atoms): 65 to 403 s each on 16 vCPUs (AMD EPYC, Intel Xeon).", "a search for a fragment's poses with the learned potential PET-MAD (116 atoms): 778 s on 16 vCPUs (AMD EPYC).", "r²SCAN+rVV10 single point on a slab in our DFT code, with a search for lower electronic states, 2 runs (112 to 116 atoms): 163 to 183 s each on 16 vCPUs (AMD EPYC, Intel Xeon).", "optB88-vdW single point on a slab in our DFT code, with a search for lower electronic states, 2 runs (112 to 116 atoms): 35 to 65 s each on 16 vCPUs (AMD EPYC).", "RPBE single point on a slab in our DFT code, with a search for lower electronic states, 2 runs (112 to 116 atoms): 37 to 47 s each on 16 vCPUs (AMD EPYC, Intel Xeon).", "rev-vdW-DF2 force constants of an adsorbate by finite differences in our DFT code (116 atoms): 693 s on 16 vCPUs (Intel Xeon)."]}